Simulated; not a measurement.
{"material": "amorphous Si₂Y₂O₇ on monolayer WSe₂", "family": "amorphous insulators on monolayer channels", "design": {"channel": "WSe2", "host": "Y", "guest": "Si", "share": 0.5, "nitrogen": 0}, "what": "one periodic stack of amorphous Si₂Y₂O₇ and monolayer WSe₂, with two interfaces", "formula": "W12Y24H8O88Se24Si24", "method": "A stack is periodic, with one perfect trigonal prismatic sheet of 12 formula units between the two faces of a film of the insulator. The film was melted and quenched alone by the learned potential PET-MAD, with every mass set to 25 u, and four hydrogens on each face, which extra anions balance (two H₂O in an oxide). Restraints kept it within 21 Å, the anions apart, and each hydrogen on an anion near its face. That potential, with D3's dispersion, laid the sheet on the film and set the stack's height. Then r²SCAN+rVV10 relaxed its atoms for up to about eight steps at Γ, and r²SCAN at one other k-point lined up the sheet and the film's middle by the potentials at their atoms. The insulator's edges are medians over 6 cells of the glass alone, which PET-MAD quenched and r²SCAN relaxed. They are from PBE0 with 1/ε∞ of exact exchange, in one snapshot of PET-MAD's zero-point and 300 K vibrations. The sheet is cut from the 2H crystal, as r²SCAN+rVV10 relaxes that. Its edges are the free sheet's in HSE06, each moved as spin–orbit coupling moves r²SCAN's. The code is our DFT code, but for the crystal, the spin–orbit shifts and the glass's ε∞, which are VASP's.", "check_against_measurements": {"summary": "This method failed its check, against 20 barriers for holes by photoemission on MoS₂ and WS₂ of one or more layers. A change of insulator was 1.31 eV off (root mean square), where 0.5 was allowed and predicting no change gives 1.28. The values were 1.0 eV off, and the worst, one each of TiO₂ and ZnO, 2.5 eV. Three changes of channel on silica were 0.95 eV off, against 0.57. Six conduction edges by internal photoemission were from 0.4 eV too low to 1.4 eV too high. These figures are from before hydrogen was tethered to the anions in the melt. The channel's gap, which the barrier for electrons subtracts, is unchecked, as are the density, the permittivity and the bonds.", "properties": {}}, "caveats": ["The barriers rest on the dipoles of the film's faces, which the potential and the assumed amount of hydrogen set, and the standard errors leave that out. The potential feels no long-range field, and nothing keeps a film unpolarised. So a stack's barriers are for the film's middle, between faces whose own can differ by 2 eV. An insulator that is grown on a sheet may meet it quite differently, and its screening of the sheet's gap isn't included.", "A stack has a gap if r²SCAN gives it over 0.3 eV at its one k-point. The others are averaged in, and the mean is unsound if they are the majority.", "By our own rule, a cell is partly crystallised if its cations' strongest Bragg peak is over half a perfect crystal's. Glassy ones have 0.15 to 0.4 of it, and some lie between.", "The hybrid's gaps of these glasses can miss those of real films by about 2 eV either way. Silica's is 9.9 eV against a measured 8.9 (Afanas'ev and Stesmans, 2000).", "The quick quench leaves defects in some films, such as molecules of water, or silicon with under four anions."], "against_photoemission": "This very pair wasn't compared. In the check's SiO₂ on multilayer WSe₂, the insulator's conduction edge over the channel's valence edge is 0.41 eV below one group's measured value. This design may miss by another amount.", "this_stack": {"electron_barrier_ev": 2.154, "hole_barrier_ev": 3.383, "r2scan_gap_at_one_k_point_ev": 2.228}, "mean_of_all_stacks": {"electron_barrier_ev": 1.952, "hole_barrier_ev": 3.581, "percent_with_a_gap": 100.0}, "partly_crystallised": false, "strongest_bragg_peak_of_the_cations": 0.175, "closest_pair_across_without_hydrogen": {"atoms": "Se–O", "angstrom": 3.02}, "hydrogens_on_no_anion": 0, "oxygens_with_two_or_more_hydrogens": 0, "silicons_with_under_four_anions": 0, "quench_ps": 14.4, "structure_from_learned_potential": {"lattice_angstrom": [[11.424, 0.0, 0.0], [-5.712, 9.894, 0.0], [0.0, 0.0, 25.266]], "sites_fractional": [["W", 0.1594, 0.645, 0.0594], ["Se", 0.8259, 0.3121, 0.9943], ["Se", 0.8239, 0.3112, 0.1254], ["W", 0.326, 0.978, 0.0592], ["Se", 0.9923, 0.6448, 0.994], ["Se", 0.9938, 0.6455, 0.1257], ["W", 0.1591, 0.1444, 0.0601], ["Se", 0.826, 0.8112, 0.9952], ["Se", 0.827, 0.8125, 0.1265], ["W", 0.3267, 0.4787, 0.061], ["Se", 0.9922, 0.1442, 0.9945], ["Se", 0.9921, 0.1453, 0.1255], ["W", 0.4931, 0.8118, 0.0601], ["Se", 0.1604, 0.4773, 0.9943], ["Se", 0.1586, 0.4786, 0.126], ["W", 0.493, 0.3117, 0.0603], ["Se", 0.1588, 0.978, 0.994], ["Se", 0.1605, 0.978, 0.1252], ["W", 0.6597, 0.6452, 0.0611], ["Se", 0.3268, 0.3134, 0.9954], ["Se", 0.3259, 0.3102, 0.1259], ["W", 0.8256, 0.9782, 0.0603], ["Se", 0.4937, 0.6443, 0.9955], ["Se", 0.4928, 0.646, 0.1267], ["W", 0.6583, 0.1439, 0.0597], ["Se", 0.3269, 0.8112, 0.9935], ["Se", 0.3255, 0.8116, 0.1254], ["W", 0.826, 0.4794, 0.0602], ["Se", 0.4929, 0.1459, 0.9938], ["Se", 0.4917, 0.1437, 0.1255], ["W", 0.9931, 0.8116, 0.0602], ["Se", 0.6599, 0.4794, 0.995], ["Se", 0.6584, 0.4775, 0.1261], ["W", 0.9923, 0.3113, 0.06], ["Se", 0.6599, 0.9778, 0.9941], ["Se", 0.6588, 0.9783, 0.1259], ["O", 0.5525, 0.5407, 0.6043], ["O", 0.8695, 0.3125, 0.6359], ["Si", 0.3787, 0.2946, 0.8528], ["Si", 0.6481, 0.5214, 0.8465], ["O", 0.5283, 0.1949, 0.7117], ["Si", 0.5268, 0.0187, 0.3276], ["O", 0.7464, 0.1025, 0.4762], ["O", 0.8183, 0.3145, 0.8049], ["O", 0.6134, 0.1062, 0.5799], ["O", 0.1361, 0.5644, 0.694], ["Y", 0.7634, 0.5699, 0.4772], ["Si", 0.0515, 0.0245, 0.7425], ["Y", 0.3302, 0.8019, 0.8391], ["O", 0.6917, 0.6978, 0.5239], ["Si", 0.0337, 0.0141, 0.2781], ["Y", 0.0946, 0.1578, 0.5235], ["O", 0.9583, 0.595, 0.807], ["O", 0.9473, 0.072, 0.7188], ["O", 0.4911, 0.0267, 0.8605], ["O", 0.192, 0.8838, 0.8465], ["O", 0.131, 0.9716, 0.3155], ["O", 0.9013, 0.8718, 0.2699], ["O", 0.4695, 0.6487, 0.3642], ["O", 0.1422, 0.8388, 0.6463], ["O", 0.3256, 0.3656, 0.2511], ["Si", 0.3714, 0.1666, 0.4424], ["O", 0.4218, 0.2015, 0.6262], ["Y", 0.698, 0.8969, 0.517], ["O", 0.8769, 0.2301, 0.3939], ["O", 0.9998, 0.2852, 0.4882], ["O", 0.5935, 0.841, 0.7044], ["O", 0.9616, 0.6705, 0.528], ["Y", 0.1954, 0.4692, 0.8543], ["Si", 0.605, 0.7243, 0.4026], ["Si", 0.0495, 0.8217, 0.4988], ["O", 0.9937, 0.9712, 0.878], ["O", 0.4777, 0.8837, 0.5243], ["O", 0.5172, 0.8754, 0.3161], ["Si", 0.4402, 0.3376, 0.2804], ["O", 0.3815, 0.0072, 0.3099], ["O", 0.5385, 0.8164, 0.8062], ["O", 0.8981, 0.5185, 0.4262], ["O", 0.9437, 0.0533, 0.445], ["Y", 0.5794, 0.1756, 0.7929], ["O", 0.52, 0.2905, 0.2435], ["Y", 0.6943, 0.254, 0.4189], ["O", 0.0469, 0.5356, 0.344], ["O", 0.0044, 0.1009, 0.3223], ["O", 0.6956, 0.0615, 0.7646], ["O", 0.6166, 0.8805, 0.5984], ["O", 0.6673, 0.8, 0.8892], ["O", 0.4117, 0.5568, 0.5222], ["O", 0.7774, 0.6324, 0.8776], ["Y", 0.9462, 0.7641, 0.6133], ["Si", 0.0911, 0.1239, 0.8621], ["O", 0.5341, 0.4633, 0.3188], ["Si", 0.8381, 0.4277, 0.6558], ["O", 0.8838, 0.0687, 0.5676], ["Y", 0.8358, 0.2367, 0.5559], ["Y", 0.9176, 0.1934, 0.786], ["O", 0.5409, 0.6848, 0.2638], ["O", 0.4331, 0.9351, 0.7541], ["Si", 0.9073, 0.5422, 0.3614], ["Si", 0.517, 0.9408, 0.5847], ["O", 0.5639, 0.4379, 0.5152], ["Si", 0.2056, 0.5772, 0.3586], ["O", 0.7984, 0.7971, 0.6492], ["O", 0.3909, 0.8918, 0.6241], ["Y", 0.7255, 0.6728, 0.289], ["O", 0.5369, 0.0435, 0.3919], ["O", 0.332, 0.5059, 0.7192], ["Si", 0.4591, 0.7162, 0.3063], ["O", 0.7836, 0.3974, 0.3411], ["Y", 0.5154, 0.6249, 0.6704], ["Si", 0.5449, 0.7102, 0.8481], ["O", 0.5812, 0.819, 0.442], ["Y", 0.0023, 0.2894, 0.3253], ["O", 0.8938, 0.6718, 0.3469], ["O", 0.652, 0.1395, 0.299], ["O", 0.3238, 0.3871, 0.8264], ["Si", 0.2048, 0.5231, 0.7384], ["O", 0.1062, 0.1288, 0.7955], ["O", 0.1148, 0.1029, 0.2272], ["Y", 0.9697, 0.7857, 0.8366], ["O", 0.3993, 0.6487, 0.8765], ["O", 0.7897, 0.5495, 0.2408], ["Y", 0.413, 0.421, 0.394], ["O", 0.4058, 0.221, 0.8037], ["O", 0.2452, 0.6655, 0.413], ["O", 0.739, 0.3407, 0.5032], ["O", 0.5242, 0.396, 0.8815], ["O", 0.1935, 0.0898, 0.7096], ["O", 0.6777, 0.377, 0.6351], ["Y", 0.3059, 0.3086, 0.7445], ["O", 0.2934, 0.6484, 0.305], ["Si", 0.2828, 0.5041, 0.5649], ["O", 0.9264, 0.3266, 0.2511], ["O", 0.1475, 0.6231, 0.8841], ["Si", 0.8948, 0.1646, 0.4483], ["Y", 0.0838, 0.5827, 0.4771], ["O", 0.2781, 0.2318, 0.4574], ["Si", 0.5506, 0.5603, 0.5428], ["O", 0.7358, 0.8011, 0.3642], ["Y", 0.3274, 0.0046, 0.6795], ["O", 0.8303, 0.445, 0.7193], ["O", 0.4964, 0.4085, 0.698], ["O", 0.2524, 0.6236, 0.7886], ["O", 0.3362, 0.2187, 0.3231], ["Si", 0.2877, 0.0599, 0.3351], ["O", 0.2815, 0.0404, 0.3995], ["O", 0.9377, 0.5701, 0.6274], ["O", 0.105, 0.3756, 0.7675], ["O", 0.1754, 0.5553, 0.5455], ["O", 0.3415, 0.596, 0.618], ["Si", 0.5346, 0.3055, 0.6695], ["O", 0.1814, 0.8114, 0.4796], ["Y", 0.7902, 0.9704, 0.6547], ["Si", 0.8388, 0.4594, 0.7835], ["O", 0.1989, 0.4308, 0.3655], ["Y", 0.7232, 0.3276, 0.2581], ["O", 0.58, 0.6041, 0.818], ["O", 0.0668, 0.9394, 0.5388], ["O", 0.5066, 0.2873, 0.4131], ["O", 0.946, 0.7999, 0.4505], ["O", 0.9812, 0.8713, 0.7599], ["O", 0.422, 0.1016, 0.4877], ["Y", 0.3989, 0.8875, 0.4502], ["O", 0.6042, 0.5896, 0.4252], ["Si", 0.5651, 0.9124, 0.7536], ["O", 0.6881, 0.4406, 0.8021], ["Y", 0.1857, 0.6741, 0.625], ["O", 0.0369, 0.2326, 0.8665], ["O", 0.2468, 0.1818, 0.8869], ["Y", 0.9481, 0.9045, 0.381], ["Y", 0.5459, 0.253, 0.5523], ["O", 0.2061, 0.3414, 0.5674], ["H", 0.872, 0.604, 0.2211], ["H", 0.9698, 0.3388, 0.2172], ["H", 0.1854, 0.1967, 0.2316], ["H", 0.3633, 0.4544, 0.2353], ["H", 0.7277, 0.7637, 0.8942], ["H", 0.068, 0.606, 0.8636], ["H", 0.5094, 0.0555, 0.8969], ["H", 0.2378, 0.979, 0.8547]]}, "structure_after_r2scan": {"lattice_angstrom": [[11.424, 0.0, 0.0], [-5.712, 9.894, 0.0], [0.0, 0.0, 25.266]], "sites_fractional": [["W", 0.1556, 0.6336, 0.0595], ["Se", 0.8219, 0.3005, 0.9942], ["Se", 0.8198, 0.2998, 0.1261], ["W", 0.322, 0.9662, 0.0596], ["Se", 0.9884, 0.6339, 0.9937], ["Se", 0.9899, 0.634, 0.1261], ["W", 0.155, 0.133, 0.0603], ["Se", 0.8227, 0.8005, 0.995], ["Se", 0.8228, 0.8006, 0.1268], ["W", 0.3233, 0.4677, 0.0609], ["Se", 0.9882, 0.133, 0.9943], ["Se", 0.9882, 0.1336, 0.1263], ["W", 0.4894, 0.8002, 0.06], ["Se", 0.1564, 0.4656, 0.9942], ["Se", 0.1554, 0.4674, 0.1263], ["W", 0.4898, 0.3005, 0.0602], ["Se", 0.1553, 0.967, 0.9937], ["Se", 0.1566, 0.9666, 0.1261], ["W", 0.6558, 0.6334, 0.0608], ["Se", 0.3231, 0.3021, 0.9952], ["Se", 0.3227, 0.2993, 0.1262], ["W", 0.8216, 0.9671, 0.0604], ["Se", 0.4901, 0.633, 0.9946], ["Se", 0.4893, 0.6344, 0.127], ["W", 0.6545, 0.1322, 0.06], ["Se", 0.3229, 0.8, 0.9933], ["Se", 0.322, 0.7999, 0.1259], ["W", 0.822, 0.468, 0.0603], ["Se", 0.489, 0.134, 0.9938], ["Se", 0.488, 0.1323, 0.1261], ["W", 0.9897, 0.8006, 0.0603], ["Se", 0.6563, 0.4679, 0.9944], ["Se", 0.6543, 0.4658, 0.1265], ["W", 0.9886, 0.2998, 0.0603], ["Se", 0.6557, 0.9668, 0.9937], ["Se", 0.6548, 0.9665, 0.1266], ["O", 0.552, 0.5442, 0.605], ["O", 0.8694, 0.3168, 0.636], ["Si", 0.3766, 0.2935, 0.8521], ["Si", 0.6456, 0.5204, 0.8471], ["O", 0.5301, 0.196, 0.711], ["Si", 0.5329, 0.0247, 0.327], ["O", 0.7488, 0.1091, 0.4759], ["O", 0.8169, 0.315, 0.8035], ["O", 0.6153, 0.1105, 0.5797], ["O", 0.1338, 0.5665, 0.6939], ["Y", 0.7642, 0.5739, 0.477], ["Si", 0.0486, 0.0234, 0.7431], ["Y", 0.3282, 0.8017, 0.8393], ["O", 0.6937, 0.7025, 0.5245], ["Si", 0.0411, 0.0177, 0.2785], ["Y", 0.0953, 0.1615, 0.5237], ["O", 0.9571, 0.5953, 0.8074], ["O", 0.9449, 0.0719, 0.7195], ["O", 0.4914, 0.0262, 0.859], ["O", 0.1913, 0.8848, 0.8462], ["O", 0.1361, 0.9743, 0.317], ["O", 0.9066, 0.8759, 0.2716], ["O", 0.4704, 0.652, 0.3643], ["O", 0.143, 0.8415, 0.6458], ["O", 0.3319, 0.3732, 0.2517], ["Si", 0.3761, 0.1727, 0.4428], ["O", 0.4219, 0.2039, 0.626], ["Y", 0.7009, 0.9027, 0.5168], ["O", 0.8808, 0.2348, 0.3934], ["O", 0.0021, 0.2871, 0.488], ["O", 0.5921, 0.8422, 0.7034], ["O", 0.964, 0.6744, 0.5273], ["Y", 0.1945, 0.4704, 0.8552], ["Si", 0.6063, 0.7283, 0.4024], ["Si", 0.0512, 0.8255, 0.4982], ["O", 0.9915, 0.9711, 0.878], ["O", 0.4782, 0.8893, 0.5233], ["O", 0.5187, 0.8786, 0.3171], ["Si", 0.4442, 0.3422, 0.2809], ["O", 0.3874, 0.0136, 0.3094], ["O", 0.535, 0.8141, 0.8051], ["O", 0.8974, 0.5187, 0.4261], ["O", 0.9418, 0.0536, 0.4446], ["Y", 0.5791, 0.1773, 0.7925], ["O", 0.5241, 0.2943, 0.2447], ["Y", 0.6991, 0.2609, 0.4195], ["O", 0.0482, 0.5409, 0.344], ["O", 0.0117, 0.1062, 0.322], ["O", 0.6943, 0.061, 0.7645], ["O", 0.6172, 0.8849, 0.5974], ["O", 0.6676, 0.8031, 0.8878], ["O", 0.4133, 0.5615, 0.5226], ["O", 0.7745, 0.6304, 0.8786], ["Y", 0.9479, 0.7691, 0.6129], ["Si", 0.0902, 0.1238, 0.8624], ["O", 0.5381, 0.4677, 0.3197], ["Si", 0.8373, 0.4317, 0.6558], ["O", 0.885, 0.0736, 0.5673], ["Y", 0.8382, 0.2428, 0.5555], ["Y", 0.9155, 0.1918, 0.7876], ["O", 0.5415, 0.6878, 0.2638], ["O", 0.4317, 0.9352, 0.7528], ["Si", 0.9075, 0.5443, 0.3612], ["Si", 0.5173, 0.945, 0.5838], ["O", 0.5663, 0.4432, 0.5159], ["Si", 0.2067, 0.581, 0.3584], ["O", 0.8043, 0.8074, 0.6476], ["O", 0.3912, 0.8956, 0.6233], ["Y", 0.7263, 0.6761, 0.2882], ["O", 0.5436, 0.052, 0.3912], ["O", 0.3271, 0.5046, 0.7189], ["Si", 0.4598, 0.7197, 0.3064], ["O", 0.785, 0.3995, 0.3405], ["Y", 0.5111, 0.6245, 0.6714], ["Si", 0.5436, 0.7105, 0.8479], ["O", 0.5852, 0.8248, 0.4418], ["Y", 0.0041, 0.2913, 0.3242], ["O", 0.8924, 0.6734, 0.3474], ["O", 0.6581, 0.1421, 0.297], ["O", 0.3211, 0.386, 0.826], ["Si", 0.2001, 0.5221, 0.7386], ["O", 0.1041, 0.1289, 0.7956], ["O", 0.1255, 0.1031, 0.2278], ["Y", 0.968, 0.7851, 0.8381], ["O", 0.3983, 0.6494, 0.8764], ["O", 0.7928, 0.5536, 0.2407], ["Y", 0.4141, 0.4255, 0.394], ["O", 0.4046, 0.2216, 0.8025], ["O", 0.247, 0.6701, 0.4128], ["O", 0.7433, 0.3473, 0.5042], ["O", 0.5212, 0.3945, 0.8814], ["O", 0.1899, 0.0887, 0.7094], ["O", 0.6768, 0.3803, 0.6351], ["Y", 0.301, 0.3075, 0.7441], ["O", 0.2945, 0.6523, 0.305], ["Si", 0.2833, 0.5079, 0.5648], ["O", 0.9329, 0.3349, 0.2506], ["O", 0.1474, 0.6253, 0.8846], ["Si", 0.8966, 0.1679, 0.4477], ["Y", 0.0854, 0.5874, 0.4765], ["O", 0.28, 0.2352, 0.4574], ["Si", 0.5524, 0.5655, 0.5434], ["O", 0.7359, 0.8035, 0.3634], ["Y", 0.3271, 0.0056, 0.6798], ["O", 0.8282, 0.4502, 0.7191], ["O", 0.4933, 0.4077, 0.6985], ["O", 0.249, 0.6224, 0.7888], ["O", 0.3398, 0.2232, 0.3238], ["Si", 0.2934, 0.0649, 0.3355], ["O", 0.2898, 0.0455, 0.3999], ["O", 0.9365, 0.574, 0.627], ["O", 0.1008, 0.3743, 0.7671], ["O", 0.1742, 0.5569, 0.5451], ["O", 0.3405, 0.5995, 0.6179], ["Si", 0.5337, 0.3067, 0.6698], ["O", 0.1834, 0.8166, 0.4789], ["Y", 0.7898, 0.9762, 0.6546], ["Si", 0.8372, 0.4607, 0.7835], ["O", 0.1993, 0.4344, 0.3657], ["Y", 0.7274, 0.3313, 0.2569], ["O", 0.5785, 0.6035, 0.8181], ["O", 0.0677, 0.9428, 0.5383], ["O", 0.5113, 0.2943, 0.414], ["O", 0.9473, 0.803, 0.45], ["O", 0.9784, 0.8706, 0.7612], ["O", 0.4268, 0.1082, 0.4881], ["Y", 0.4015, 0.8947, 0.449], ["O", 0.6055, 0.5942, 0.4256], ["Si", 0.5634, 0.9125, 0.7532], ["O", 0.6863, 0.44, 0.8026], ["Y", 0.185, 0.6768, 0.6249], ["O", 0.0381, 0.2339, 0.8673], ["O", 0.2458, 0.1792, 0.886], ["Y", 0.9476, 0.9059, 0.38], ["Y", 0.5484, 0.2581, 0.5529], ["O", 0.2082, 0.3451, 0.5675], ["H", 0.8816, 0.6105, 0.2258], ["H", 0.9789, 0.3535, 0.2171], ["H", 0.1898, 0.1994, 0.2311], ["H", 0.3718, 0.4639, 0.2374], ["H", 0.7259, 0.7651, 0.8945], ["H", 0.0668, 0.6058, 0.8643], ["H", 0.509, 0.0555, 0.8954], ["H", 0.2357, 0.9794, 0.8557]]}, "definitions": "The barrier for holes is the channel's valence edge less the insulator's, and that for electrons is the insulator's conduction edge less the channel's. By our own rule, the glass's valence edge passes over one filled level for every 20 anions, which in oxides usually puts it 0.2 to 0.7 eV under the highest, and with nitrogen can put it further. Its conduction edge passes over up to as many empty levels that are spread over fewer than ten atoms.", "run_times": ["r²SCAN and HSE06 on the channel in our DFT code, 2 runs (3 to 12 atoms): 24 to 45 s each on 16 vCPUs (AMD EPYC, Intel Xeon).", "melt, quench and vibrations of the glass with PET-MAD, 6 runs (110 atoms): 1,613 to 2,934 s each on 4 vCPUs (AMD EPYC).", "r²SCAN relaxation of the glass in our DFT code, 6 runs (110 atoms): 93 to 789 s each on 16 vCPUs (AMD EPYC, Intel Xeon).", "levels of the glass in our DFT code, once with HSE06 and twice with dielectric-dependent PBE0, 6 runs (110 atoms): 239 to 396 s each on 16 vCPUs (AMD EPYC, Intel Xeon).", "melt and quench of the film with PET-MAD, 16 runs (144 atoms): 1,553 to 2,821 s each on 4 vCPUs (AMD EPYC).", "relaxation of the sheet on the film with PET-MAD and D3, 16 runs (180 atoms): 412 to 850 s each on 4 vCPUs (AMD EPYC).", "r²SCAN+rVV10 relaxation of the stack in our DFT code, 16 runs (180 atoms): 55 to 160 s each on 16 vCPUs (AMD EPYC, Intel Xeon)."]}